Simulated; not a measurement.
{"formula": "BaAg4Cu3F12", "space_group": "Im-3", "property": "relaxed structure and formation energy", "method": {"name": "r²SCAN", "program": "dft", "known_error": "On oxides and halides in our tests, it missed measured formation enthalpies by 0.07 eV per atom and volumes by 1% on average. Its competing phases and elements may have used any of our builds. Put on one zero, their energies agreed within 0.13 meV per atom in nine of ten, but about one magnetic run in fifty ended in another state."}, "notes": ["A learned potential took the relaxation's first steps, and DFT finished it. No distortion of lower symmetry was looked for, except any that an order of spins or orbitals brings, so the crystal may be unstable against one.", "The hull is built from a list of measured and predicted phases of these elements, in the same method. Most of those were relaxed by a learned potential and then loosely by DFT, which in a few left the potential's cell as it was.", "In our tests the cohesive energies of 22 transition metals missed by 0.4 eV per atom on average, and a compound carries its elements' errors in proportion.", "The formation energy is relative to fcc Ag, bcc Ba, fcc Cu and F₂ molecules.", "Our list of phases has no other structure of this formula, so none was compared.", "r²SCAN can choose the wrong magnetic order, or give one to a crystal that really has none."], "caution": "Some of these results are doubtful; see the notes after them.", "values": {"formation_energy_eV_per_atom": -1.844, "energy_above_hull_meV_per_atom": 92, "cohesive_energy_eV_per_atom": 3.63, "band_gap_eV": 0.93, "gap_is_direct": false, "least_direct_gap_eV": 1.02, "density_g_per_cm3": 5.5, "volume_Å3_per_atom": 14.92, "magnetic_order": "ferromagnetic", "kind_of_order_is_decided_in_this_method": false, "net_moment_μB_per_formula_unit": 3.0, "dimensions_of_bonding": 3, "is_polar": false, "nearest_neighbours_Å": {"Cu–F": 1.89, "Ag–F": 2.37, "Ba–F": 3.06}, "neighbours": {"Ag": "6 F at 2.37 Å [AgF₆ octahedron]", "Ba": "12 F at 3.06 Å [distorted BaF₁₂ icosahedron]", "Cu": "4 F at 1.89 Å [CuF₄ square, angles 83 to 97°]", "F": "1 Cu at 1.89 Å, 2 Ag at 2.37 Å and 1 Ba at 3.06 Å"}, "shortest_distances_of_other_pairs_Å": {"Ag–Ba": 3.65, "Ag–Cu": 3.65}, "lowest_mixture_of_other_formulas": [{"formula": "Ag2CuF4", "space_group": "P2_1/c", "share_of_atoms": 0.7, "formation_energy_eV_per_atom": -1.465, "structure_is_from": "our own calculations"}, {"formula": "Ba6Cu11F34", "space_group": "P-1", "share_of_atoms": 0.159, "formation_energy_eV_per_atom": -2.689, "structure_is_from": "the Materials Project"}, {"formula": "Ba2CuF6", "space_group": "Cmce", "share_of_atoms": 0.141, "formation_energy_eV_per_atom": -3.434, "structure_is_from": "the Materials Project"}], "energy_above_that_mixture_meV_per_atom": 92}, "structure": {"cell": {"a": 8.419}, "sites": [["Ag", "8c", 0.25, 0.25, 0.25], ["Ba", "2a", 0, 0, 0], ["Cu", "6b", 0, 0.5, 0.5], ["F", "24g", 0, 0.1493, 0.3318]], "relaxed_in": "r²SCAN", "before_relaxation": {"source": "a calculated one from the Alexandria database", "space_group": "Im-3", "cell": {"a": 8.552}, "sites": [["Ag", "8c", 0.25, 0.25, 0.25], ["Ba", "2a", 0, 0, 0], ["Cu", "6b", 0, 0.5, 0.5], ["F", "24g", 0, 0.1488, 0.3297]]}}, "notes_on_the_results": {"notes": ["Another state ties with parallel spins, which are shown by convention.", "Through its 6 F, Ag shares faces with 2 Ba, and corners with 6 Ag (Ag–F–Ag 125°) and 6 Cu. Through its 12 F, Ba shares faces with 8 Ag, and edges with 6 Cu. Through its 4 F, Cu shares edges with 2 Ba, and corners with 8 Ag.", "The magnetic order is undecided, since the lowest states are too close to rank with confidence.", "The gap depends on the order: in r²SCAN and on the same k-points, another state, with opposed spins and no net moment, has a gap that is 0.12 eV wider.", "The band gap is indirect, from Γ to H. Both edges of the gap belong to the minority spin. The least direct gap within one spin lies at H.", "Without a U, the gap in r²SCAN of a compound with moments on an open d shell can be several times too narrow."]}, "run_times": {"relaxation_and_ground_state": ["The learned potential PET-MAD, first guess at the structure, which DFT may not use (20 atoms): 14 s on 4 vCPUs (AMD EPYC).", "r²SCAN single point, 5 runs (20 atoms): from 10 s (4×4×4 k-mesh, light settings) to 26 s (4×4×4 k-mesh, spin-polarised, light settings) on 4 vCPUs (AMD EPYC), summing to 93 s.", "r²SCAN single point, 5 runs (spin-polarised): from 10 s (20 atoms, 6×6×6 k-mesh) to 30 s (40 atoms, 108 k-points) on 16 vCPUs (AMD EPYC), summing to 1.7 min.", "r²SCAN relaxation (20 atoms, 4×4×4 k-mesh, spin-polarised, 5 steps): 12 s on 16 vCPUs (AMD EPYC).", "r²SCAN single point with band energies, 2 runs (20 atoms, 6×6×6 k-mesh, spin-polarised): 13 s (bands at 4 k-points) and 20 s (bands at 35 k-points) on 16 vCPUs (AMD EPYC).", "Together these used 46 vCPU-minutes."]}}